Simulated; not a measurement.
{"series": "Guests making the same hops into vacancies of amorphous Zr₄₁Si₁₁N₄₈, in which only the guest changes", "guest": "Y", "host": "amorphous Zr₄₁Si₁₁N₄₈", "what": "One Y atom on a site of Zr, hopping into a vacancy of that site's element beside it. A real glass needn't diffuse by vacancies, which can close up, above all when it's warm.", "method": "Plane-wave PAW DFT in our DFT code, in neutral cells at the host's own lattice, with a Gaussian smearing of 0.1 eV and no vibrational terms. r²SCAN relaxed the atoms to about 0.025 eV/Å, and ran climbing-image elastic bands to 0.06, at the one k-point (¼, ¼, ¼) and without the program's default test that a top has only one unstable direction. Its energies are single points with a search for lower electronic states, on a shifted 2×2×2 mesh, with a smooth cutoff centred on 510 eV, and are extrapolated to no smearing. PBEsol and RPBE have the same structures, scaled to the host's volume in that functional, with no relaxation or search of their own, so a very low barrier can come out negative. They start from r²SCAN's state, or for a foreign guest from V to Ni afresh, with a moment on it.", "search": "The learned potential PET-MAD-S 1.6 tried 24 random vacancies, each with up to three of its nearest like atoms. 19 stayed open at both ends of a hop with a barrier, and each took its easiest such hop. r²SCAN ran 11 of them for the host's own atom, and these are among those that it confirmed. So they aren't a fair sample of all its sites, and probably favour that atom over a guest. A guest starts from that atom's band. The potential also relaxed three bowed paths for it, and r²SCAN ran the lowest that went another way, if that was about as low. Other neighbours' hops, and the vacancy's way back round the guest, weren't tried.", "definitions": "The substitution energy is that of exchanging a host atom for the guest, with both elements as reservoirs. It and the binding count from any lower state to which the host relaxed once its atom was put back (host_settled_by_eV). A vacancy's formation energy is against its own element too. The binding is positive where the guest makes the vacancy cheaper to form. The barrier is the path's top over its start. The activation over the host's own atom is the guest's barrier, less that atom's on the same hop and less the binding. An element's reference is its crystal, relaxed in each functional: hexagonal close-packed Y (μB an atom: 0.7 in r²SCAN, though the real metal is no magnet); hexagonal close-packed Zr. A rate is (kT/h) exp(−barrier/kT), with that prefactor assumed, for a guest that is already at the start. It ignores the hop back, and so is no rate of diffusion. Neighbours lie within 0.45 Å of the sum of the two covalent radii. Charges and volumes are Bader's, and are null where the program warned of unstable basins at or beside the guest, and for Be, whose charges proved erratic. Moments are Hirshfeld's, and in a host that is otherwise no magnet a small one on the cell alone may be an artefact. atoms_near lists those within 3.6 Å of the guest, by their x, y and z from it in Å. band is at the one k-point, and gives each image's distance of the guest from its start in Å, and its energy in eV. Of the other bands, an unfinished one was usually stopped as too high, so its top is no saddle, and one to no well ends under 0.05 eV below its top. band's_warnings are the program's own codes. estimated_change_at_a_relaxed_volume_eV comes from the pressures and the bulk modulus, and isn't included in any value.", "lab_check": "This sort of host hasn't been checked. In metallic glasses, changes between guests in the main method's mean activation over the host's own atom missed those in measured activation energies of diffusion by 105% of their size.", "known_errors": "Sites differ, and one guest's barriers in one host scatter by a median 60% of their mean. A missed path leaves a barrier too high. Twice as many bowed paths from another seed moved 48 barriers by a mean of 0.000 eV (0.0% of their mean size). Going from the one k-point to the mesh moved 1309 barriers of voids and vacancies by a mean of 0.05 eV (5% of their mean size), and a 3×3×3 mesh then moved 16 voids' barriers by a mean of 0.02 eV (1% of their mean size). VASP's r²SCAN, on the same structures, differed from 23 barriers by a mean of 0.005 eV (0.5% of their mean size). The test of a top's order left 13 voids' barriers unchanged, 12 of them in metallic glasses. Three more, in trial cells of nitrides, gave no comparison, as the repeat found a lower start. No larger cell was tried.", "the_host": {"cells": "3 periodic cells with no surface, chosen from four or five for a low energy and no strong Bragg peak, though so small a cell can be partly ordered or demixed. Learned potentials quenched them from the melt (NEP89, under 1 GPa, at about 100 and 500 K/ps; PET-MAD-S 1.6 at about 200 K/ps), with springs to keep hot anions from pairing. The learned PET-MAD-S 1.6 annealed each briefly and kept whichever of 430 or more local disturbances, swaps of unlike atoms among them, lowered it, and r²SCAN relaxed it to about zero stress. Such a glass can still settle further, and a deposited film can be more porous, less pure or crystalline.", "atoms_in_a_cell": {"N": 54, "Si": 12, "Zr": 46}, "in_r²SCAN_without_spin": {"density_g_cm3": 5.44, "one_cell's_rough_bulk_modulus_GPa": 140, "states_at_the_Fermi_level_per_eV_and_atom": 0.15}}, "over_the_hops": {"on_Zr_sites": {"substitution_energy_eV": {"count": 4, "mean": {"r²SCAN": 0.21, "PBEsol": 0.28, "RPBE": 0.24}, "r²SCAN's_range": [-0.14, 0.74], "r²SCAN's_standard_error": 0.19, "methods'_agreement_beyond_0.05_eV": {"on_each_member's_sign": {"agree": 4, "disagree": 0}, "on_each_pair's_order": {"agree": 5, "disagree": 0, "too_close_to_tell": 1}}}, "binding_to_the_vacancy_eV": {"count": 4, "mean": {"r²SCAN": 0.09, "PBEsol": 0.08, "RPBE": 0.13}, "r²SCAN's_range": [-0.28, 0.27], "r²SCAN's_standard_error": 0.13, "methods'_agreement_beyond_0.05_eV": {"on_each_member's_sign": {"agree": 3, "disagree": 0, "too_close_to_tell": 1}, "on_each_pair's_order": {"agree": 5, "disagree": 0, "too_close_to_tell": 1}}}, "barrier_eV": {"count": 4, "mean": {"r²SCAN": 1.43, "PBEsol": 1.45, "RPBE": 1.31}, "r²SCAN's_range": [0.43, 2.17], "r²SCAN's_standard_error": 0.36, "methods'_agreement_beyond_0.05_eV": {"on_each_member's_sign": {"agree": 4, "disagree": 0}, "on_each_pair's_order": {"agree": 5, "disagree": 0, "too_close_to_tell": 1}}}, "activation_over_the_host's_own_atom_eV": {"count": 4, "mean": {"r²SCAN": -0.63, "PBEsol": -0.66, "RPBE": -0.65}, "r²SCAN's_range": [-0.93, -0.23], "r²SCAN's_standard_error": 0.15, "methods'_agreement_beyond_0.05_eV": {"on_each_member's_sign": {"agree": 4, "disagree": 0}, "on_each_pair's_order": {"agree": 6, "disagree": 0}}}}}, "hops": [{"hop": 1, "cell": 1, "between_sites_of": "Zr", "barrier_eV": {"r²SCAN": 2.17, "PBEsol": 2.22, "RPBE": 2.07}, "end_over_start_eV": {"r²SCAN": 1.39, "PBEsol": 1.43, "RPBE": 1.29}, "substitution_energy_eV": {"r²SCAN": 0.16, "PBEsol": 0.19, "RPBE": 0.18}, "binding_to_the_vacancy_eV": {"r²SCAN": 0.1, "PBEsol": 0.05, "RPBE": 0.1}, "activation_over_the_host's_own_atom_eV": {"r²SCAN": -0.54, "PBEsol": -0.61, "RPBE": -0.55}, "barrier_of_the_host's_own_atom_eV": {"r²SCAN": 2.61, "PBEsol": 2.78, "RPBE": 2.51}, "vacancy's_formation_energy_with_no_guest_eV": {"r²SCAN": 1.91, "PBEsol": 2.04, "RPBE": 1.53}, "log10_of_the_hop's_rate_per_s": {"100 °C": {"r²SCAN": -16.4, "PBEsol": -17.1, "RPBE": -15.0, "spread": 2.1}, "400 °C": {"r²SCAN": -3.1, "PBEsol": -3.5, "RPBE": -2.3, "spread": 1.2}}, "in_r²SCAN": {"with_no_vacancy": {"distance_from_the_site_Å": 0.2, "neighbours": {"N": {"count": 4, "shortest_Å": 2.22, "mean_Å": 2.35}, "Si": {"count": 1, "shortest_Å": 2.72, "mean_Å": 2.72}, "Zr": {"count": 11, "shortest_Å": 3.15, "mean_Å": 3.54}}, "charge_e": 1.8, "volume_Å³": 14.4, "moment_μB": 0.0}, "at_the_start": {"neighbours": {"N": {"count": 4, "shortest_Å": 2.25, "mean_Å": 2.34}, "Si": {"count": 1, "shortest_Å": 2.74, "mean_Å": 2.74}, "Zr": {"count": 10, "shortest_Å": 3.21, "mean_Å": 3.61}}, "charge_e": 1.88, "volume_Å³": 14.7, "moment_μB": 0.0, "cell's_moment_μB": 0.0, "atoms_near": "N 1.41 1.50 -0.91; N -0.41 -0.82 2.06; N 1.27 -2.02 -0.18; N -2.01 1.32 0.51; Si -1.88 -1.57 -1.24; Zr -1.54 1.22 2.54; Zr 0.21 -2.89 1.46; Zr -0.87 -0.14 -3.37; Zr 2.54 2.33 0.56; Zr -3.22 0.94 -1.19; Zr 0.21 -3.17 -1.68"}, "at_the_top": {"neighbours": {"N": {"count": 2, "shortest_Å": 2.14, "mean_Å": 2.2}, "Si": {"count": 2, "shortest_Å": 2.94, "mean_Å": 3.07}, "Zr": {"count": 7, "shortest_Å": 3.14, "mean_Å": 3.49}}, "charge_e": 1.74, "volume_Å³": 17.5, "moment_μB": 0.1, "cell's_moment_μB": 0.5, "atoms_near": "N 2.00 0.33 -0.68; N -1.97 -0.32 1.05; Si -0.08 2.18 1.98; Zr -2.94 -0.73 -0.81; Si -1.18 -2.92 -0.52; Zr -1.10 -0.43 3.00; N -0.03 -2.24 2.46; Zr 3.16 0.62 1.01; Zr -0.50 -1.77 -2.91; Zr -2.82 1.65 1.35"}, "moving_most_across_the_top": "the guest", "at_the_end": {"neighbours": {"N": {"count": 3, "shortest_Å": 2.14, "mean_Å": 2.32}, "Si": {"count": 2, "shortest_Å": 2.9, "mean_Å": 2.91}, "Zr": {"count": 10, "shortest_Å": 3.21, "mean_Å": 3.63}}, "charge_e": 1.77, "volume_Å³": 15.8, "moment_μB": 0.0, "cell's_moment_μB": 0.1}, "jump_Å": 2.67, "neighbours_left_behind": 8, "other_atoms_that_moved_over_1_Å": [], "band": [[0.0, 0.0], [0.2, 0.16], [0.5, 0.65], [1.1, 1.59], [1.7, 2.17], [2.1, 1.88], [2.6, 1.45], [2.7, 1.36]], "moved_with_spin": false, "rise_in_the_cell's_pressure_from_start_to_top_GPa": 0.42, "estimated_change_at_a_relaxed_volume_eV": {"barrier": -0.01}}}, {"hop": 2, "cell": 2, "between_sites_of": "Zr", "barrier_eV": {"r²SCAN": 1.51, "PBEsol": 1.61, "RPBE": 1.31}, "end_over_start_eV": {"r²SCAN": 0.91, "PBEsol": 1.03, "RPBE": 0.81}, "substitution_energy_eV": {"r²SCAN": 0.74, "PBEsol": 0.89, "RPBE": 0.74}, "binding_to_the_vacancy_eV": {"r²SCAN": 0.26, "PBEsol": 0.25, "RPBE": 0.29}, "activation_over_the_host's_own_atom_eV": {"r²SCAN": -0.79, "PBEsol": -0.84, "RPBE": -0.76}, "barrier_of_the_host's_own_atom_eV": {"r²SCAN": 2.05, "PBEsol": 2.2, "RPBE": 1.78}, "vacancy's_formation_energy_with_no_guest_eV": {"r²SCAN": 2.21, "PBEsol": 2.77, "RPBE": 2.02}, "log10_of_the_hop's_rate_per_s": {"100 °C": {"r²SCAN": -7.5, "PBEsol": -8.8, "RPBE": -4.8, "spread": 4.0}, "400 °C": {"r²SCAN": 1.8, "PBEsol": 1.1, "RPBE": 3.3, "spread": 2.2}}, "in_r²SCAN": {"with_no_vacancy": {"distance_from_the_site_Å": 0.1, "neighbours": {"N": {"count": 5, "shortest_Å": 2.24, "mean_Å": 2.29}, "Si": {"count": 1, "shortest_Å": 2.98, "mean_Å": 2.98}, "Zr": {"count": 9, "shortest_Å": 3.1, "mean_Å": 3.36}}, "charge_e": 1.86, "volume_Å³": 12.5, "moment_μB": 0.0, "cell's_moment_μB": 0.5}, "at_the_start": {"neighbours": {"N": {"count": 5, "shortest_Å": 2.19, "mean_Å": 2.31}, "Si": {"count": 1, "shortest_Å": 2.93, "mean_Å": 2.93}, "Zr": {"count": 9, "shortest_Å": 3.2, "mean_Å": 3.47}}, "charge_e": 1.94, "volume_Å³": 13.1, "moment_μB": 0.0}, "at_the_top": {"neighbours": {"N": {"count": 4, "shortest_Å": 2.14, "mean_Å": 2.4}, "Si": {"count": 1, "shortest_Å": 2.7, "mean_Å": 2.7}, "Zr": {"count": 10, "shortest_Å": 3.27, "mean_Å": 3.58}}, "charge_e": 1.93, "volume_Å³": 14.4, "moment_μB": 0.0, "atoms_near": "N 1.54 -0.68 -1.32; N 0.40 0.21 2.11; N -0.96 2.36 0.06; Si -2.07 0.00 -1.74; N -0.55 -2.70 -0.34; N 2.56 1.54 1.10; N 1.39 2.28 -1.88; Zr -0.50 2.12 2.43; Zr 0.62 -2.44 -2.14; Zr 2.48 -0.32 2.26; Zr -0.74 2.75 -2.08; Zr -3.08 1.78 0.26; Zr 1.72 0.54 -3.10"}, "moving_most_across_the_top": "the guest", "at_the_end": {"neighbours": {"N": {"count": 4, "shortest_Å": 2.18, "mean_Å": 2.34}, "Si": {"count": 1, "shortest_Å": 2.92, "mean_Å": 2.92}, "Zr": {"count": 7, "shortest_Å": 3.12, "mean_Å": 3.41}}, "charge_e": 1.94, "volume_Å³": 14.1, "moment_μB": 0.0}, "jump_Å": 2.4, "neighbours_left_behind": 8, "other_atoms_that_moved_over_1_Å": [], "band": [[0.0, 0.0], [0.1, 0.17], [0.1, 0.46], [0.4, 0.82], [0.7, 1.31], [1.1, 1.55], [1.5, 1.45], [1.9, 1.26], [2.2, 1.04], [2.4, 0.96]], "moved_with_spin": false, "rise_in_the_cell's_pressure_from_start_to_top_GPa": 0.16, "estimated_change_at_a_relaxed_volume_eV": {"barrier": 0.0}}}, {"hop": 3, "cell": 2, "between_sites_of": "Zr", "barrier_eV": {"r²SCAN": 0.43, "PBEsol": 0.39, "RPBE": 0.39}, "end_over_start_eV": {"r²SCAN": -2.02, "PBEsol": -1.92, "RPBE": -1.74}, "substitution_energy_eV": {"r²SCAN": 0.09, "PBEsol": 0.16, "RPBE": 0.2}, "binding_to_the_vacancy_eV": {"r²SCAN": 0.27, "PBEsol": 0.26, "RPBE": 0.29}, "activation_over_the_host's_own_atom_eV": {"r²SCAN": -0.23, "PBEsol": -0.19, "RPBE": -0.35}, "barrier_of_the_host's_own_atom_eV": {"r²SCAN": 0.39, "PBEsol": 0.32, "RPBE": 0.45}, "vacancy's_formation_energy_with_no_guest_eV": {"r²SCAN": 4.47, "PBEsol": 4.95, "RPBE": 3.87}, "log10_of_the_hop's_rate_per_s": {"100 °C": {"r²SCAN": 7.1, "PBEsol": 7.6, "RPBE": 7.7, "spread": 0.6}, "400 °C": {"r²SCAN": 9.9, "PBEsol": 10.2, "RPBE": 10.2, "spread": 0.3}}, "in_r²SCAN": {"with_no_vacancy": {"distance_from_the_site_Å": 0.3, "neighbours": {"N": {"count": 5, "shortest_Å": 2.34, "mean_Å": 2.37}, "Si": {"count": 1, "shortest_Å": 3.34, "mean_Å": 3.34}, "Zr": {"count": 9, "shortest_Å": 3.09, "mean_Å": 3.3}}, "charge_e": 1.89, "volume_Å³": 13.2, "moment_μB": 0.0}, "at_the_start": {"neighbours": {"N": {"count": 5, "shortest_Å": 2.15, "mean_Å": 2.46}, "Si": {"count": 1, "shortest_Å": 3.35, "mean_Å": 3.35}, "Zr": {"count": 8, "shortest_Å": 3.2, "mean_Å": 3.38}}, "charge_e": 1.93, "volume_Å³": 14.2, "moment_μB": 0.0}, "at_the_top": {"neighbours": {"N": {"count": 4, "shortest_Å": 2.16, "mean_Å": 2.32}, "Si": {"count": 1, "shortest_Å": 3.37, "mean_Å": 3.37}, "Zr": {"count": 8, "shortest_Å": 3.11, "mean_Å": 3.49}}, "charge_e": 1.95, "volume_Å³": 14.9, "moment_μB": 0.0}, "moving_most_across_the_top": "the guest", "at_the_end": {"neighbours": {"N": {"count": 6, "shortest_Å": 2.23, "mean_Å": 2.38}, "Zr": {"count": 10, "shortest_Å": 3.14, "mean_Å": 3.52}}, "charge_e": 2.02, "volume_Å³": 13.1, "moment_μB": 0.0}, "jump_Å": 2.46, "neighbours_left_behind": 8, "other_atoms_that_moved_over_1_Å": [], "band": [[0.0, 0.0], [0.1, -0.01], [0.3, 0.09], [0.6, 0.27], [1.1, 0.41], [1.5, 0.28], [1.9, -0.22], [2.3, -1.1], [2.4, -1.61], [2.5, -1.94], [2.5, -2.04]], "band's_warnings": ["neb_end_point"], "moved_with_spin": false, "rise_in_the_cell's_pressure_from_start_to_top_GPa": -0.53, "estimated_change_at_a_relaxed_volume_eV": {"barrier": 0.01}}}, {"hop": 4, "cell": 3, "between_sites_of": "Zr", "doubts": ["Some of these results are doubtful; see the notes after them."], "barrier_eV": {"r²SCAN": 1.61, "PBEsol": 1.59, "RPBE": 1.46}, "substitution_energy_eV": {"r²SCAN": -0.14, "PBEsol": -0.12, "RPBE": -0.15}, "binding_to_the_vacancy_eV": {"r²SCAN": -0.28, "PBEsol": -0.22, "RPBE": -0.17}, "activation_over_the_host's_own_atom_eV": {"r²SCAN": -0.93, "PBEsol": -1.02, "RPBE": -0.95}, "barrier_of_the_host's_own_atom_eV": {"r²SCAN": 2.83, "PBEsol": 2.83, "RPBE": 2.58}, "vacancy's_formation_energy_with_no_guest_eV": {"r²SCAN": 5.22, "PBEsol": 5.4, "RPBE": 4.23}, "log10_of_the_hop's_rate_per_s": {"100 °C": {"r²SCAN": -8.9, "PBEsol": -8.6, "RPBE": -6.8, "spread": 2.1}, "400 °C": {"r²SCAN": 1.1, "PBEsol": 1.2, "RPBE": 2.2, "spread": 1.1}}, "in_r²SCAN": {"with_no_vacancy": {"distance_from_the_site_Å": 0.1, "neighbours": {"N": {"count": 5, "shortest_Å": 2.21, "mean_Å": 2.32}, "Zr": {"count": 11, "shortest_Å": 3.26, "mean_Å": 3.65}}, "charge_e": 2.03, "volume_Å³": 14.3, "moment_μB": 0.0}, "at_the_start": {"neighbours": {"N": {"count": 5, "shortest_Å": 2.14, "mean_Å": 2.34}, "Zr": {"count": 10, "shortest_Å": 3.26, "mean_Å": 3.67}}, "charge_e": 2.03, "volume_Å³": 14.7, "moment_μB": 0.0}, "at_the_top": {"neighbours": {"N": {"count": 3, "shortest_Å": 2.08, "mean_Å": 2.17}, "Si": {"count": 1, "shortest_Å": 3.16, "mean_Å": 3.16}, "Zr": {"count": 6, "shortest_Å": 3.23, "mean_Å": 3.63}}, "charge_e": 2.03, "volume_Å³": 16.5, "moment_μB": 0.0}, "moving_most_across_the_top": "the guest", "jump_Å": 3.37, "neighbours_left_behind": 9, "other_atoms_that_moved_over_1_Å": [], "band": [[0.0, 0.0], [0.3, 0.37], [1.0, 0.91], [1.5, 1.05], [2.0, 1.63], [2.5, 0.86], [3.0, -0.68], [3.3, -1.05], [3.4, -1.11], [3.4, -0.74], [3.4, -0.48]], "band's_warnings": ["neb_end_point"], "moved_with_spin": false, "rise_in_the_cell's_pressure_from_start_to_top_GPa": 0.31, "estimated_change_at_a_relaxed_volume_eV": {"barrier": -0.06}}, "notes_on_the_results": {"doubts": ["Between its ends the band dips 0.6 eV below both, so the barrier isn't that of leaving the lowest state on the way.", "At the start, a host atom lies over 1 Å from its place in the hop of the host's own atom."]}}], "run_times": ["r²SCAN relaxations and elastic bands in our DFT code, for a hop into a vacancy, 4 runs (111 atoms): 23 to 46 s each on one H200.", "searches for lower electronic states, and single points in r²SCAN, PBEsol and RPBE, in our DFT code, 7 runs (111 to 112 atoms): 25 to 129 s each on one H200.", "a search for paths on the learned potential PET-MAD-S 1.6, 4 runs (111 atoms): 598 to 797 s each on 4 vCPUs (AMD EPYC).", "r²SCAN relaxations and elastic bands in our DFT code, for a hop into a vacancy, 4 runs (111 atoms): 25 to 55 s each on one H100.", "searches for lower electronic states, and single points in r²SCAN, PBEsol and RPBE, in our DFT code, 8 runs (111 to 112 atoms): 30 to 192 s each on one H100.", "r²SCAN relaxations in our DFT code, of a guest on the host's site, 4 runs (112 atoms): 118 to 149 s each on 8 vCPUs (AMD EPYC 9755).", "r²SCAN relaxation of an element's crystal in our DFT code, 2 runs (2 atoms): 12 to 22 s each on 8 vCPUs (AMD EPYC).", "PBEsol relaxation of an element's crystal in our DFT code, 2 runs (2 atoms): 8 to 14 s each on 8 vCPUs (AMD EPYC).", "RPBE relaxation of an element's crystal in our DFT code, 2 runs (2 atoms): 9 to 13 s each on 8 vCPUs (AMD EPYC)."]}